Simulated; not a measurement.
{"formula": "K5CoPoO2", "space_group": "P4/mmm", "property": "electric field gradients and quadrupole couplings", "method": {"name": "r²SCAN+rVV10", "program": "dft", "known_error": "In our tests on 74 crystals, none a known magnet or with a U, 83 quadrupole couplings lay typically 10% from the measured ones, but small ones can be far off, and in four salts with nearly degenerate d orbitals Fe's Mössbauer splittings were mostly 1.6 to 3 times too large."}, "notes": ["The gradients are for atoms at rest. Vzz is the tensor's principal value of largest size. A coupling is the size of eQVzz/h, for the isotope's tabulated quadrupole moment Q (Stone, IAEA, INDC(NDS)-0833, 2021). A site's number counts its element's sites in the structure's order.", "Spin–orbit coupling is left out, which can move the gradients at and beside Po. In our tests it moved some heavy elements' by next to nothing, and Bi's in Bi₂Se₃ by over half.", "We haven't compared a gradient at Po with measurement, so the known error doesn't cover it.", "The gradients are those of the magnetic state, whose order, uneven filling of the orbitals or slight distortion can give a site a gradient or an asymmetry that the structure's symmetry forbids. Where it makes a site's atoms differ, the largest is given. An NQR line leaves out the hyperfine field of that order, which would split it.", "The remaining notes are on the crystal's structure and ground state.", "Nearly all the compounds of Po from which the hull is built are copies of like elements' compounds, so a missing competing phase is likelier than usual.", "Without a U, the gap in r²SCAN+rVV10 of a compound with moments on an open d shell can be several times too narrow.", "r²SCAN+rVV10 can choose the wrong magnetic order, or give one to a crystal that really has none."], "structure": {"cell": {"a": 5.404, "c": 8.866}, "sites": [["K", "1a", 0, 0, 0], ["K", "4i", 0, 0.5, 0.2773], ["Co", "1b", 0, 0, 0.5], ["Po", "1c", 0.5, 0.5, 0], ["O", "2g", 0, 0, 0.3043]], "relaxed_in": "r²SCAN+rVV10", "starting_structure": "a guess, made by putting other elements into another crystal's structure, with its cell estimated from like compounds, by learned potentials and a fit to DFT's volumes"}, "values": {"sites": {"K1": {"Vzz_1e21_V_per_m2": -3.7, "asymmetry": 0.0, "isotope": "39K", "quadrupole_coupling_size_MHz": 5.4, "highest_NQR_line_MHz": 2.7}, "K2": {"Vzz_1e21_V_per_m2": -4.62, "asymmetry": 0.13, "isotope": "39K", "quadrupole_coupling_size_MHz": 6.73, "highest_NQR_line_MHz": 3.37}, "Co": {"Vzz_1e21_V_per_m2": 4.19, "asymmetry": 0.0, "Vzz_axis": "along c (towards a neighbouring O)", "isotope": "59Co", "quadrupole_coupling_size_MHz": 42.6, "highest_NQR_line_MHz": 9.13}, "Po": {"Vzz_1e21_V_per_m2": 4.86, "asymmetry": 0.0}, "O": {"Vzz_1e21_V_per_m2": 0.53, "asymmetry": 0.0, "isotope": "17O", "quadrupole_coupling_size_MHz": 0.33, "highest_NQR_line_MHz": 0.099}}}, "ground_state": {"method": "r²SCAN+rVV10", "program": "dft", "energy_above_hull_meV_per_atom": 0, "magnetic_order": "antiferromagnetic"}, "notes_on_the_results": {"notes": ["By Löwdin's projections, Co's d orbitals hold 7.62 electrons, and dxy + dx²−y² − (dxz + dyz)/2 − dz² is +1.26, with z along the axis of Vzz. These counts move charge from anions to cations, so they compare only between sites with like neighbours, and to about 0.03 electron. A positive imbalance makes Vzz more positive, but uneven p orbitals, which aren't counted, often outweigh it."]}, "run_times": {"this_property": ["r²SCAN+rVV10 single point with electric field gradients (18 atoms, 96 k-points, spin-polarised): 24 s on 16 vCPUs (Intel Xeon).", "r²SCAN+rVV10 single point (18 atoms, 96 k-points, spin-polarised): 30 s on 16 vCPUs (Intel Xeon).", "Together these used 14 vCPU-minutes."]}}